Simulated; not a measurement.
{"material": "amorphous SiO₂/largely crystalline HfO₂ with an oxide layer of 75% Zr and 25% Pr", "family": "dipole layers between amorphous silica and largely crystalline hafnia", "design": {"dopant": "Pr", "codopant": "Zr", "share": 75}, "added_cations_1e14_per_cm2": {"Pr": 1.81, "Zr": 5.44}, "method": "Learned potentials made this structure. NEP89 quenched the two films, and PET-MAD relaxed them, and then, with every mass set to 25 u, melted the middle of the stack at 5000 K, held it at 3200 K for 4.5 ps, cooled it to 1400 K in 9 ps and then to 100 K, and relaxed it. r²SCAN in our DFT code at 500 eV (PAW, Γ point, dipole correction) then relaxed it for up to 12 steps, towards 0.12 eV/Å. Atoms tagged 0 stayed where the potentials put them, and those tagged 2 moved as one body. The undoped stacks' and crystalline oxides' values were calculated beforehand in our DFT code, with the same PAW files. A threshold shift is the vacuum step of a blank, which is the same stack with a layer of HfO₂, less this stack's. The learned potential is poor for open 4f shells, so it melted La in place of Pr, and only the DFT relaxation tells the two apart. There Pr is trivalent, with its 4f electrons held in the core, so their levels are left out of the gap.", "check_against_measurements": "This method missed its check: for six elements, differences between mean shifts were 0.32 V off, where 0.25 was allowed and predicting no change gives 0.44. That supports a large change's direction, and not its size. The other quantities are unchecked. No measured shift was compared for Pr. No measured shift was compared for Zr.", "limits": "There is no silicon channel, gate metal or fixed charge, and the layer was put at the interface by hand. The potentials have no explicit long-range electrostatics. PET-MAD's energies favour large dipoles more than r²SCAN's do, so it probably exaggerates differences between layers. The slab's free faces can set its gap. The melt's height is fixed by an assumed volume for each oxide, which the added thickness mostly repeats.", "note": "This is one small glass. Its step scatters from glass to glass by 0.6 to 1.2 V, depending on the layer, so only the mean of many is a prediction. A state's shares are as our DFT code divides it among the atoms, and another division would give other shares.", "caution": "Some of these results are doubtful; see the notes after them.", "zero_of_the_shifts": "The blank only adds HfO₂ to HfO₂, which should shift nothing, yet its vacuum step lies 0.26 ± 0.05 V from that of the stack with no layer, for an unknown cause. So the zero of these shifts is unsure by about that much, and those from the blank were mostly more negative than the measured ones.", "threshold_shift_of_all_cells_V": {"mean": -0.261, "standard_error": 0.068, "cells": 128, "mean_from_the_stack_with_no_layer": 0.004}, "r2SCAN": {"vacuum_step_hafnia_less_silica_eV": -2.282, "slab_gap_eV": 3.556, "highest_filled_state_shares": {"O": 0.95, "Si": 0.04, "Hf": 0.0, "Pr": 0.01, "Zr": 0.0}, "lowest_empty_state_shares": {"O": 0.48, "Si": 0.0, "Hf": 0.51, "Pr": 0.0, "Zr": 0.01}, "threshold_shift_V": 1.137, "largest_force_left_eV_per_angstrom": 0.094, "dopants": {"Pr": {"effective_coordination_number": 5.84, "oxygen_bond_angstrom": 2.433, "share_of_its_oxygens_on_Si": 0.64, "share_of_its_oxygens_on_Hf": 0.36}, "Zr": {"effective_coordination_number": 5.24, "oxygen_bond_angstrom": 2.073, "share_of_its_oxygens_on_Si": 0.27, "share_of_its_oxygens_on_Hf": 0.65}}, "Si_O_Si_bridges": 44, "oxygens_on_one_Si": 9, "O_O_bonds": 0}, "structure_from_the_learned_potentials": {"cell_angstrom": [10.5, 10.5, 29.0], "elements": "O O O O O O O O O Si O O Si Si O Si Si Si O O O O O O O Si O O O O O Si O O O O O O O O O O Si Si Si O Si O O O Si O O O Si Si O O Si Si Si O Si O Si Si O O Si O Si Si O Hf O O Hf Hf Hf O O Hf Hf O O O O Hf O O O O Hf Hf Hf Hf Hf O O O O Hf Hf O O O Hf O Hf O O O Hf Hf O O Hf O O Hf O Hf O O O Hf Hf O O O O O O Hf O O O O O O O O O O O O O Pr Zr O Zr Zr Zr Zr O Zr O O O O O O O O Pr O O", "tags": "01101110110101000101001000100111001000011100110111111101000100000100111121112212122111121122111111222112222212221121222222121221111122122212111111111111111111111111111", "positions_angstrom": [[2.528, 2.356, 7.717], [3.92, 9.098, 9.184], [9.62, 0.532, 10.639], [9.384, 2.866, 5.444], [2.57, 1.523, 12.179], [2.643, 4.087, 11.718], [10.345, 7.966, 13.543], [5.701, 1.542, 8.102], [3.889, 2.285, 10.057], [2.395, 8.567, 9.521], [9.777, 0.232, 5.714], [7.903, 7.382, 12.211], [1.121, 2.605, 8.491], [9.133, 0.608, 12.205], [4.651, 5.591, 5.174], [5.046, 5.304, 8.328], [5.757, 1.38, 6.489], [10.147, 9.773, 9.682], [10.267, 6.33, 7.53], [5.937, 3.497, 12.754], [6.161, 8.542, 7.832], [0.676, 4.146, 8.334], [2.4, 7.833, 10.944], [8.3, 8.687, 6.162], [2.06, 7.514, 8.315], [2.782, 2.344, 6.098], [5.63, 8.608, 13.078], [6.246, 7.569, 5.389], [6.214, 5.723, 7.297], [9.8, 8.476, 10.59], [1.275, 9.775, 9.464], [9.439, 4.955, 11.442], [2.756, 3.814, 5.41], [6.211, 10.37, 6.015], [6.349, 1.956, 10.576], [10.495, 1.789, 7.649], [9.468, 9.701, 8.168], [2.093, 6.323, 6.005], [4.251, 1.66, 5.876], [6.119, 8.301, 10.525], [1.332, 2.318, 10.051], [8.05, 4.797, 12.263], [6.706, 8.83, 6.335], [8.045, 3.649, 6.03], [6.332, 7.642, 11.999], [5.154, 1.132, 12.885], [3.29, 5.213, 5.993], [8.792, 9.573, 12.672], [10.186, 0.924, 13.428], [4.777, 6.62, 9.204], [3.61, 1.165, 13.371], [5.572, 4.03, 9.156], [7.838, 1.541, 12.523], [10.391, 3.828, 12.058], [1.117, 7.121, 7.044], [6.337, 2.035, 12.188], [1.428, 1.684, 5.449], [7.371, 4.934, 5.202], [9.78, 4.975, 8.296], [2.625, 2.662, 10.982], [6.162, 5.963, 5.691], [6.855, 2.518, 6.054], [9.676, 9.382, 6.597], [8.59, 4.231, 7.47], [10.389, 1.69, 6.018], [5.267, 8.18, 9.152], [3.717, 4.89, 7.523], [0.492, 8.458, 6.352], [6.624, 4.947, 13.01], [9.223, 5.047, 9.822], [5.35, 2.444, 9.412], [9.436, 7.936, 12.11], [3.619, 9.114, 23.826], [1.771, 6.378, 19.506], [9.13, 6.257, 17.333], [7.169, 5.353, 20.275], [1.87, 2.714, 23.396], [1.871, 7.963, 23.393], [0.116, 3.656, 17.477], [7.122, 6.674, 23.762], [3.553, 5.592, 20.143], [3.619, 5.299, 22.295], [5.37, 7.962, 23.394], [7.935, 0.075, 15.395], [6.727, 5.19, 14.623], [1.293, 5.369, 14.646], [7.965, 7.775, 19.306], [0.124, 0.049, 22.295], [1.406, 5.124, 17.789], [0.851, 10.018, 15.699], [0.118, 3.864, 23.819], [5.369, 9.429, 22.006], [9.068, 2.138, 19.816], [1.858, 1.138, 19.689], [5.437, 6.072, 19.533], [7.173, 0.998, 16.937], [8.858, 5.934, 19.344], [4.996, 7.961, 19.136], [0.121, 6.675, 23.762], [3.621, 1.424, 23.768], [1.871, 4.178, 22.004], [4.703, 9.747, 18.458], [2.506, 6.136, 16.147], [8.872, 9.433, 22.002], [1.872, 1.452, 21.814], [8.873, 6.704, 21.808], [8.87, 2.712, 23.388], [0.121, 9.116, 23.82], [4.933, 2.423, 19.744], [7.117, 3.862, 23.815], [5.367, 1.45, 21.808], [7.121, 1.423, 23.759], [8.711, 9.597, 19.352], [0.881, 8.764, 17.567], [5.37, 6.701, 21.81], [7.455, 0.396, 20.217], [5.368, 2.713, 23.389], [8.87, 4.181, 22.001], [8.876, 1.453, 21.806], [0.12, 5.298, 22.294], [1.873, 6.7, 21.81], [7.12, 0.046, 22.293], [0.433, 2.553, 19.292], [3.62, 3.865, 23.821], [2.552, 7.441, 17.862], [7.119, 5.298, 22.293], [3.62, 0.047, 22.299], [0.4, 7.925, 19.333], [1.212, 2.29, 16.508], [8.85, 3.864, 18.749], [4.087, 9.996, 16.53], [5.429, 4.037, 18.786], [1.873, 9.427, 22.002], [8.872, 7.965, 23.39], [9.387, 9.172, 17.466], [3.62, 6.673, 23.765], [0.12, 1.423, 23.765], [5.368, 4.179, 21.999], [10.388, 0.206, 20.135], [7.121, 9.114, 23.819], [0.125, 5.384, 20.172], [8.742, 1.197, 18.123], [8.521, 7.804, 15.286], [5.456, 1.219, 18.302], [0.734, 7.392, 16.108], [3.068, 2.661, 19.453], [2.023, 10.45, 18.047], [2.123, 6.262, 12.428], [7.486, 7.827, 17.056], [10.174, 6.363, 11.836], [9.55, 9.604, 14.702], [2.423, 0.681, 15.993], [9.851, 6.232, 15.339], [5.955, 4.584, 16.441], [3.707, 0.139, 20.111], [4.58, 8.697, 14.73], [3.257, 7.255, 14.616], [5.799, 7.928, 16.024], [3.253, 10.248, 14.093], [6.581, 2.735, 16.293], [5.72, 6.122, 12.282], [9.768, 4.163, 15.72], [3.109, 2.127, 14.61], [6.779, 9.644, 17.904], [0.773, 3.029, 13.946], [6.568, 6.061, 17.74], [4.049, 4.924, 16.278]]}, "structure_after_r2SCAN": {"cell_angstrom": [10.5, 10.5, 29.0], "elements": "O O O O O O O O O Si O O Si Si O Si Si Si O O O O O O O Si O O O O O Si O O O O O O O O O O Si Si Si O Si O O O Si O O O Si Si O O Si Si Si O Si O Si Si O O Si O Si Si O Hf O O Hf Hf Hf O O Hf Hf O O O O Hf O O O O Hf Hf Hf Hf Hf O O O O Hf Hf O O O Hf O Hf O O O Hf Hf O O Hf O O Hf O Hf O O O Hf Hf O O O O O O Hf O O O O O O O O O O O O O Pr Zr O Zr Zr Zr Zr O Zr O O O O O O O O Pr O O", "tags": "01101110110101000101001000100111001000011100110111111101000100000100111121112212122111121122111111222112222212221121222222121221111122122212111111111111111111111111111", "positions_angstrom": [[2.528, 2.356, 7.717], [3.968, 9.131, 9.109], [9.733, 0.477, 10.574], [9.384, 2.866, 5.444], [2.654, 1.337, 12.017], [2.672, 3.919, 11.75], [10.614, 7.823, 13.319], [5.701, 1.542, 8.102], [4.012, 2.247, 10.046], [2.448, 8.622, 9.458], [9.777, 0.232, 5.714], [8.167, 7.263, 11.828], [1.121, 2.605, 8.491], [9.284, 0.489, 12.143], [4.651, 5.591, 5.174], [5.046, 5.304, 8.328], [5.757, 1.38, 6.489], [10.274, 9.77, 9.593], [10.267, 6.33, 7.53], [6.156, 3.431, 12.672], [6.161, 8.542, 7.832], [0.676, 4.146, 8.334], [2.486, 7.976, 10.916], [8.3, 8.687, 6.162], [2.06, 7.514, 8.315], [2.782, 2.344, 6.098], [6.084, 8.531, 13.032], [6.246, 7.569, 5.389], [6.214, 5.723, 7.297], [10.092, 8.392, 10.424], [1.381, 9.864, 9.309], [9.574, 4.831, 11.373], [2.756, 3.814, 5.41], [6.211, 10.37, 6.015], [6.555, 2.003, 10.47], [10.495, 1.789, 7.649], [9.468, 9.701, 8.168], [2.093, 6.323, 6.005], [4.251, 1.66, 5.876], [6.163, 8.284, 10.473], [1.392, 2.256, 10.015], [8.325, 4.813, 12.425], [6.706, 8.83, 6.335], [8.045, 3.649, 6.03], [6.597, 7.56, 11.852], [5.315, 1.031, 12.631], [3.29, 5.213, 5.993], [9.014, 9.415, 12.524], [10.354, 0.783, 13.352], [4.756, 6.619, 9.207], [3.788, 0.989, 13.122], [5.598, 4.057, 9.167], [7.978, 1.394, 12.46], [10.414, 3.58, 11.854], [1.117, 7.121, 7.044], [6.53, 1.973, 12.074], [1.428, 1.684, 5.449], [7.371, 4.934, 5.202], [9.78, 4.975, 8.296], [2.704, 2.55, 10.905], [6.162, 5.963, 5.691], [6.855, 2.518, 6.054], [9.676, 9.382, 6.597], [8.59, 4.231, 7.47], [10.389, 1.69, 6.018], [5.276, 8.173, 9.128], [3.717, 4.89, 7.523], [0.492, 8.458, 6.352], [6.812, 4.886, 12.97], [9.172, 5.003, 9.802], [5.455, 2.464, 9.392], [9.695, 7.816, 11.9], [3.987, 8.891, 23.439], [2.114, 6.094, 19.112], [9.33, 6.021, 16.994], [7.545, 5.184, 19.895], [2.238, 2.49, 23.009], [2.239, 7.739, 23.006], [0.378, 3.438, 17.147], [7.49, 6.45, 23.375], [3.901, 5.34, 19.767], [3.987, 5.075, 21.908], [5.738, 7.738, 23.007], [8.118, -0.203, 15.09], [6.853, 5.145, 14.566], [1.505, 5.196, 14.328], [8.226, 7.584, 18.944], [0.492, -0.175, 21.908], [1.686, 4.903, 17.433], [1.16, 9.753, 15.444], [0.486, 3.641, 23.432], [5.737, 9.205, 21.619], [9.368, 1.934, 19.436], [2.174, 0.908, 19.304], [5.783, 5.908, 19.21], [7.42, 0.801, 16.578], [9.265, 5.814, 19.015], [5.257, 7.784, 18.896], [0.489, 6.451, 23.375], [3.99, 1.201, 23.381], [2.239, 3.954, 21.617], [5.013, 9.515, 18.071], [2.734, 5.945, 15.787], [9.241, 9.209, 21.615], [2.241, 1.228, 21.427], [9.242, 6.48, 21.421], [9.238, 2.488, 23.002], [0.489, 8.892, 23.433], [5.223, 2.167, 19.391], [7.486, 3.639, 23.428], [5.735, 1.226, 21.421], [7.49, 1.199, 23.372], [8.975, 9.409, 18.917], [1.162, 8.514, 17.236], [5.738, 6.477, 21.423], [7.796, 0.243, 19.849], [5.737, 2.489, 23.002], [9.238, 3.958, 21.614], [9.244, 1.229, 21.419], [0.488, 5.074, 21.907], [2.241, 6.476, 21.424], [7.489, -0.177, 21.906], [0.743, 2.3, 18.928], [3.988, 3.642, 23.434], [2.845, 7.242, 17.51], [7.488, 5.074, 21.907], [3.988, -0.176, 21.912], [0.568, 7.522, 18.917], [1.425, 2.05, 16.196], [9.182, 3.677, 18.44], [4.437, 9.97, 16.161], [5.767, 3.788, 18.455], [2.241, 9.203, 21.615], [9.24, 7.741, 23.003], [9.671, 8.967, 17.051], [3.988, 6.449, 23.379], [0.489, 1.2, 23.378], [5.736, 3.956, 21.612], [10.731, -0.076, 19.729], [7.489, 8.89, 23.432], [0.507, 5.094, 19.825], [9.028, 1.027, 17.72], [8.687, 7.546, 14.95], [5.782, 0.985, 17.978], [0.927, 7.144, 15.82], [3.38, 2.417, 18.981], [2.387, 10.16, 17.732], [2.322, 6.224, 12.243], [7.682, 7.594, 16.712], [10.443, 6.199, 11.663], [9.808, 9.387, 14.527], [2.673, 0.5, 15.706], [10.031, 5.986, 15.006], [6.081, 4.288, 16.261], [4.065, -0.04, 19.754], [4.809, 8.569, 14.492], [3.503, 7.083, 14.288], [5.865, 7.853, 15.953], [3.444, 10.055, 13.801], [6.788, 2.495, 15.889], [5.959, 6.057, 12.173], [10.034, 3.942, 15.4], [3.354, 1.957, 14.368], [7.111, 9.446, 17.61], [1.049, 2.879, 13.662], [6.718, 5.888, 17.393], [4.193, 4.659, 15.979]]}, "notes_on_the_results": {"known_limit": "Where our DFT code holds a lanthanide's 4f shell in the core, it uses pslibrary's PAW files with an added f projector. That projector was set by agreement with VASP, so a repeat in VASP isn't wholly independent. "}, "run_times": ["melt and quench of 2 cells with the learned potential PET-MAD, 64 runs (167 atoms): 2,138 to 7,939 s each on 4 vCPUs (AMD EPYC, Intel Xeon).", "r²SCAN relaxation in our DFT code, 128 runs (167 atoms): 136 to 1,283 s each on 16 vCPUs (AMD EPYC, Intel Xeon).", "HSE06 single point in our DFT code, 4 runs (167 atoms): 531 to 1,352 s each on 16 vCPUs (AMD EPYC, Intel Xeon)."]}